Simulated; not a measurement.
{"formula": "GaTe", "space_group": "R-3m", "property": "large polarons", "method": {"name": "r²SCAN+rVV10, by Fröhlich's model and Feynman's solution of it, from the band masses, the Born charges and the vibrations at Γ, with the response to a field in r²SCAN", "program": "dft", "known_error": "In our tests on six simple semiconductors and halides, the electrons' coupling lay within 20% of the value that follows from measurements in five (listed by Devreese, arXiv:cond-mat/0004497) and was half of it in CuCl (whose measured phonon we took from memory), and holes, edges of d or f bands and compounds of Pb, Bi or Po weren't tested."}, "notes": ["Spin–orbit coupling is left out. Where an edge is made of the levels of Te, other than s levels, it can change that carrier's mass severalfold, and the other values change with the mass.", "Masses are in electron masses, at the polar phonons' energy from each band edge, and α is the Fröhlich coupling. The model leaves out short-range forces, which can trap a carrier whatever its α.", "Here k is in the reciprocal vectors of the cell that is given."], "caution": "Some of these results are doubtful; see the notes after them.", "structure": {"cell": {"a": 4.083, "c": 25.264}, "sites": [["Ga", "6c", 0, 0, 0.0478], ["Te", "6c", 0, 0, 0.2361]], "relaxed_in": "r²SCAN+rVV10", "starting_structure": "a guess, made by putting other elements into another crystal's structure, and relaxing or resizing it with learned potentials"}, "values": {"electron_frohlich_coupling": 0.226, "electron_polaron_binding_meV": 5.6, "electron_polaron_mass_m_e": 0.25, "hole_frohlich_coupling": 0.267, "hole_polaron_binding_meV": 6.7, "hole_polaron_mass_m_e": 0.24, "mean_longitudinal_polar_phonon_meV": 25}, "ground_state": {"method": "r²SCAN+rVV10", "program": "dft", "energy_above_hull_meV_per_atom": 6, "magnetic_order": "none"}, "notes_on_the_results": {"notes": ["ε∞ is 8.65 and ε₀ is 10.5, and 1/ε∞ − 1/ε₀, as a mean over directions, is 0.0191. The longitudinal polar modes that screen most lie at about 25 meV.", "Electrons, at the zone-boundary point k = (0.5, 0, 0.5): the conductivity mass is 0.24, and α uses ⟨√m⟩² = 0.25. Summed over the polar modes, α is 0.23, and with a mean phonon of 25 meV the length √(ħ/2mω) is 24.6 Å. The polaron is bound by 5.6 meV, and its mass is 0.25. By direction and band, the masses run from about 0.17 to 0.54 or more, so one mass stands for them only roughly.", "Holes, at the zone-boundary point k = (0, 0, 1.5): the conductivity mass is 0.22, and α uses ⟨√m⟩² = 0.31. Summed over the polar modes, α is 0.27, and with a mean phonon of 25 meV the length √(ħ/2mω) is 22.1 Å. The polaron is bound by 6.7 meV, and its mass is 0.24. With the band's anisotropy, the coupling is taken to add to the polaron's mass as α = 0.35 would in a round band. By direction and band, the masses run from about 0.088 to 0.79 or more, so one mass stands for them only roughly.", "With so narrow a calculated gap, ε∞ and a light band's mass can be far off, and the polarons' values with them.", "The remaining notes are on the crystal's structure and ground state.", "The crystal lies 6 meV per atom above another structure of this formula, a measured one (COD 2107252) in space group C2/m.", "In r²SCAN+rVV10, a gap as narrow as this crystal's is often half the real one, or less."]}, "run_times": {"this_property": ["r²SCAN+rVV10 finite-difference Γ-point phonons with their ground state (4 atoms, 242 k-points): 17 s on 16 vCPUs (Intel Xeon).", "r²SCAN DFPT permittivity and Born charges with their ground state (4 atoms, 242 k-points, 512-point k-mesh for the density and further k-points of its own for the field's response): 1.9 min on 4 vCPUs (Intel Xeon).", "r²SCAN+rVV10 single point with band energies, 2 runs (4 atoms, 242 k-points): 9 s (bands at 56 k-points) and 10 s (bands at 98 k-points) on 4 vCPUs (Intel Xeon).", "Together these used 13 vCPU-minutes."]}}